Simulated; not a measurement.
{"formula": "KF·2H2O", "space_group": "Pmc2_1", "property": "point defect", "of": {"defect": "F vacancy"}, "method": {"name": "r²SCAN+rVV10 supercell at one k-point, searched from several starting structures in PBEsol, corrected for its size, and set against HSE06's band edges", "program": "VASP 6.6.1, with our DFT code for the band edges and the permittivity, and pydefect 0.10.1 for the correction", "known_error": "Seven anion vacancies' levels were 0.6 eV from measured ones on average; formation energies were 0.5 eV off for Schottky and Frenkel pairs, nearly all in halides, and a like calculation of neutral oxygen vacancies was 0.8 eV off."}, "notes": ["Charges from +1 to −1 were calculated, in a supercell of 64 atoms whose images lie 9.6 Å apart. There, at one mean-value k-point, away from Γ, VASP relaxed nine defect structures with PBEsol, and then, with r²SCAN+rVV10, the best at each charge that the defect held. A relaxation stops, often at its first step in the second functional, once it is predicted to gain under 4 meV more in the first or 8 meV in the second, and that gain is counted. One that runs out of steps may have up to 50 meV left. The size correction (after Kumagai and Oba) uses a static permittivity of 3.7 to 4.6 by axis.", "The remaining notes are on the crystal's structure and ground state.", "The gap in r²SCAN+rVV10 is typically 20 to 30% too narrow, by our tests."], "caution": "Some of these results are doubtful; see the notes after them.", "structure": {"cell": {"a": 4.054, "b": 5.099, "c": 8.654}, "sites": [["K", "2a", 0, 0.1093, 0], ["O", "2a", 0, 0.3009, 0.2903], ["O", "2b", 0.5, 0.2068, 0.6048], ["H", "2b", 0.5, 0.2739, 0.7106], ["H", "2b", 0.5, 0.3621, 0.5386], ["H", "4c", 0.1906, 0.4054, 0.3228], ["F", "2b", 0.5, 0.4028, 0.893]], "relaxed_in": "r²SCAN+rVV10", "starting_structure": "a calculated one from the Materials Project"}, "values": {"host_band_gap_eV": 7.27, "stable_charges": [1, -1], "transition_levels": [{"charges": "+1/-1", "above_valence_band_eV": 5.48, "below_conduction_band_eV": 1.79}], "formation_energy_with_fermi_level_at_valence_band_top_eV": {"+1": -3.31, "-1": 7.65}, "formation_energy_with_fermi_level_in_mid_gap_eV": 0.32, "growth_for_these_energies": {"favours_the_defect": "most", "chemical_potentials_from_elements_at_0_K_eV": {"F": -3.65}, "in_equilibrium_with": ["H₂ gas at 1000 K and 1 bar", "solid KF from the Materials Project", "solid KOH·2H₂O from the Materials Project"]}, "opposite_growth": {"chemical_potentials_from_elements_at_0_K_eV": {"F": -2.8}, "in_equilibrium_with": ["O₂ gas at 1000 K and 1 bar", "solid H₂O from the Materials Project", "solid KHF₂ from the Materials Project"], "adds_to_formation_energy_eV": 0.86}}, "ground_state": {"method": "r²SCAN+rVV10", "program": "our DFT code", "energy_above_hull_meV_per_atom": 0, "magnetic_order": "none"}, "notes_on_the_results": {"notes": ["Aligned by the mean electrostatic potential, HSE06's valence-band top lies 0.94 eV below r²SCAN+rVV10's, and its conduction-band bottom 0.50 eV above r²SCAN+rVV10's, whose gap is 5.83 eV with the supercell's settings. Unless it is said below, a deep level stays put while those edges move, so its depth changes by that edge's shift.", "The level (+1/−1) takes more than one electron at once (negative U), and there the charge 0 lies 1.64 eV higher.", "At a charge of +1, one H atom nearby moves 1.0 Å, and then has 1 O at 1.00 Å, while 4 other H atoms move 0.5 to 0.8 Å. At a charge of −1, one H atom nearby moves 2.0 Å, into the empty site, and then has 1 H at 0.75 Å, while one other H atom moves 1.6 Å.", "With the Fermi level at the valence-band top, the formation energy is 3.80 eV at a charge of 0. By these runs that charge is never stable.", "F₂, H₂ and O₂ are taken as no richer than at 1000 K and 1 bar, and all else is at 0 K. With the Fermi level less than 3.31 eV above the valence-band top its energy is below zero, so it would form until it had pushed the Fermi level back.", "Only the nearest neighbours are listed, so longer bonds may be left out. HSE06 often makes so wide a gap too narrow, by a few tenths of an eV or, in the widest, by over 2 eV, so levels may lie further from one edge or both than is given, and one just inside the true gap may be missed. The edges' error also passes into the formation energies of charged states, and of those with a shallow or localised carrier."]}, "run_times": {"this_property": ["Our DFT code, r²SCAN single point, 2 runs (16 atoms): 8 s (48 k-points) and 15 s (210 k-points) on 4 vCPUs (AMD EPYC).", "Our DFT code, r²SCAN single point with band energies (16 atoms, 48 k-points, bands at 85 k-points): 7 s on 16 vCPUs (AMD EPYC).", "Our DFT code, r²SCAN single point with band energies, 2 runs (16 atoms, 48 k-points): 8 s (bands at 8 k-points) and 10 s (bands at 16 k-points) on 4 vCPUs (AMD EPYC).", "Our DFT code, HSE06 single point (16 atoms, 32 k-points): 20 s on 16 vCPUs (Intel Xeon).", "Our DFT code, r²SCAN single point with band energies (16 atoms, 108 k-points, bands at 4 k-points): 14 s on 4 vCPUs (Intel Xeon).", "Our DFT code, r²SCAN DFPT Γ-point phonons, permittivity and Born charges with their ground state (16 atoms, 48 k-points, further k-points of its own for the field's response): 39 s on 4 vCPUs (AMD EPYC 9R45).", "pydefect, finite-size charge corrections, 9 runs: 1 to 3 s each on 4 vCPUs (AMD EPYC), summing to 15 s.", "Its runs, timed or not, include those on the perfect crystal, and any on an element, but not those behind its hull of competing phases."]}}